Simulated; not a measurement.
{"formula": "NbTeSe", "space_group": "P3m1", "property": "plasma frequency and Fermi velocity", "method": {"name": "r²SCAN+rVV10", "program": "The DFT code and BoltzTraP2 26.3.1", "known_error": "In our tests on 28 metals, its plasma frequencies missed the measured ones by 13% in the median and were mostly too high, most of all in the magnets Fe and FeSn, at 1.7 and 2.6 times the measured."}, "notes": ["BoltzTraP2 interpolated the bands from 330 irreducible k-points. The sums over the Fermi surface are at 300 K, without spin–orbit coupling. The plasma frequency is Drude's, unscreened. All electrons are taken to have one mean free path λ, which isn't calculated. Correlations that make electrons heavier are left out."], "structure": {"cell": {"a": 3.589, "c": 6.583}, "sites": [["Nb", "1a", 0, 0, 0], ["Te", "1b", "1/3", "2/3", 0.2863], ["Se", "1c", "2/3", "1/3", 0.7605]], "relaxed_in": "r²SCAN+rVV10", "starting_structure": "a calculated one from the Alexandria database"}, "values": {"plasma_frequency_eV": 3.72, "rms_fermi_velocity_1e5_m_per_s": 4.26, "resistivity_times_mean_free_path_1e-16_ohm_m2": 15.9, "lowest_plasma_frequency_eV": 2.32, "highest_plasma_frequency_eV": 4.25, "resistivity_times_mean_free_path_along_best_axis_1e-16_ohm_m2": 12.6, "resistivity_times_mean_free_path_along_worst_axis_1e-16_ohm_m2": 33.0}, "ground_state": {"method": "r²SCAN+rVV10", "program": "dft", "energy_above_hull_meV_per_atom": 59, "magnetic_order": "none"}, "notes_on_the_results": {"notes": ["The plasma frequency is 4.25 eV in the ab plane and 2.32 along c, with a root mean square of 3.72. On their own k-mesh, these sums have 0.72 states per eV and atom at the Fermi level.", "The resistivity times λ is 12.6 × 10⁻¹⁶ Ω m² in the ab plane and 33.0 along c, with a harmonic mean of 15.9."]}, "run_times": {"this_property": ["r²SCAN+rVV10 single point with band energies, 3 runs (3 atoms, 726 k-points): from 11 s (bands at 320 k-points) to 22 s (bands at 330 k-points) on 4 vCPUs, summing to 51 s.", "BoltzTraP2, band interpolation and Boltzmann transport, 2 runs (3 atoms, 4 bands): 4 s (119 irreducible k-points) and 6 s (330 irreducible k-points) on 4 vCPUs (AMD EPYC).", "Together these used 4.1 vCPU-minutes."]}}